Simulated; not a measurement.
{"material": "amorphous As₄₅Te₅₅", "family": "selector and phase-change alloys", "design": {"base": "Te", "second": "As", "second_percent": 45, "third": null, "third_percent": 0, "fourth": null, "fourth_percent": 0}, "nominal_atomic_percent": {"As": 45.0, "Te": 55.0}, "method": "One cell of this glass. A learned potential (a NEP) made a melt of about 100 atoms at 1400 K. The DFT code then cooled it on r²SCAN+rVV10's own forces, from 1200 to 300 K at 14 K/ps under 0.3 GPa, at Γ, with large-core PAW datasets, a cutoff of 300 eV, a smearing of 0.15 eV, steps of 12 fs and a loose convergence of the electrons. It then relaxed the atoms and the volume at 0 K, with its usual datasets. One cell's values scatter about the glass's. The load was chosen to bring six trial glasses near their measured densities when a learned potential cooled them. So fast a quench leaves more disorder than a real glass has, and the composition may really crystallise or unmix. The DFT code calculated the cells in r²SCAN+rVV10 at Γ, without spin. A cell counts as relaxed if no force is over 0.15 eV/Å. A learned potential proposes how the ions follow a strain or a field, and directions in which it slides are pinned. That can leave one cell's modulus a fifth too high. The moduli are Voigt's averages, an upper bound. Neighbours are counted within 0.4 Å of the sum of their covalent radii but not across four-membered rings, and their means are over the atoms. The mean bond length averages each kind of bond's median. The formation energy is from the elements' crystals, in the same build and at the same cutoff but on their own k-meshes, with no correction. The electrons' responses are plain r²SCAN's. ε∞ and the Born charges are by perturbation theory, on a shifted 2×2×2 mesh. The spectrum is the DFT code's, of independent electrons on a 2×2×2 mesh, with the empty bands raised by HSE06's shift. Tauc's line is fitted where α is 100,000 to 400,000 per cm. The index is at 1550 nm, from that spectrum alone. The index leaves out the defects' absorption, below the Tauc gap or under 0.25 eV in r²SCAN. From that cut up to the foot of the range of Tauc's fit, or to 0.2 eV above the cut if that is higher, ε₂ is capped by a curve of Tauc's form, (1 − cut/E)², which is scaled to meet the spectrum there, so that ε₂ falls to zero with no step. That shape is a choice. The cut, and the share of ε₂ that the cap keeps, are the whole glass's. A nearly gapless cell's index can be a fifth from the others'. In plain r²SCAN this cell's gap is 0.58 eV at Γ, but 0.46 eV on the spectrum's mesh, so a gap at Γ overstates its band gap.", "check_against_measurements": "None of these values has been checked against measurements.", "atoms_in_the_cell": {"As": 46, "Te": 56}, "density_g_per_cm3": 5.232, "youngs_modulus_gpa": null, "mean_coordination": 2.471, "mean_bond_length_angstrom": 2.626, "formation_energy_ev_per_atom": 0.123, "static_dielectric_constant": 19.198, "refractive_index": 4.025, "tauc_gap_ev": 0.708, "bulk_modulus_gpa": null, "shear_modulus_gpa": null, "electronic_dielectric_constant": 14.915, "hse06_gap_between_levels_at_gamma_ev": 0.824, "failures": [], "structure_relaxed_by_dft": {"cubic_cell_side_angstrom": 14.98, "positions_angstrom": {"As": [[6.892, 4.076, 1.333], [9.949, 11.621, 11.687], [4.337, 12.789, 13.594], [9.851, 4.782, 13.248], [13.939, 4.976, 9.845], [13.209, 4.348, 12.167], [13.537, 12.518, 1.386], [11.401, 4.164, 5.098], [6.327, 6.395, 2.127], [3.191, 12.221, 0.693], [11.152, 9.383, 14.259], [10.737, 12.58, 13.854], [9.871, 8.508, 4.24], [0.393, 9.138, 0.397], [2.393, 8.434, 5.664], [13.397, 9.997, 1.685], [8.445, 14.3, 7.799], [8.012, 8.481, 7.118], [2.373, 0.833, 9.547], [8.811, 11.875, 8.026], [14.356, 7.702, 13.566], [0.525, 13.189, 2.774], [9.224, 9.471, 12.689], [12.121, 7.093, 14.398], [11.564, 1.354, 1.593], [3.506, 3.074, 9.326], [1.393, 5.091, 4.697], [0.126, 5.296, 13.535], [5.33, 7.422, 0.101], [11.556, 6.203, 12.16], [1.95, 1.313, 3.517], [0.685, 9.508, 7.162], [11.194, 14.892, 12.965], [3.949, 11.747, 6.565], [10.389, 4.652, 2.885], [3.577, 3.898, 11.647], [8.257, 2.922, 6.641], [14.592, 0.419, 3.606], [8.548, 3.417, 11.675], [2.245, 11.47, 13.5], [8.028, 6.441, 13.402], [14.336, 2.648, 6.612], [12.013, 3.773, 1.174], [7.211, 4.542, 9.847], [3.7, 13.905, 5.345], [1.454, 8.407, 9.24]], "Te": [[10.359, 2.686, 9.903], [5.054, 0.376, 7.1], [3.942, 5.517, 4.155], [7.662, 0.08, 4.284], [2.958, 6.295, 0.228], [1.657, 5.696, 11.435], [4.865, 2.329, 1.383], [10.426, 1.753, 5.68], [8.68, 6.876, 0.966], [1.485, 11.971, 7.517], [10.815, 13.322, 7.165], [9.473, 7.933, 10.543], [1.542, 7.599, 2.209], [12.158, 13.08, 3.542], [12.844, 10.775, 8.95], [5.832, 0.906, 14.208], [14.331, 9.597, 4.076], [6.434, 2.604, 4.685], [9.224, 10.013, 2.135], [0.069, 13.576, 11.777], [14.191, 9.005, 10.574], [7.444, 12.424, 11.334], [2.948, 9.046, 12.759], [1.739, 0.813, 12.095], [12.626, 14.431, 10.817], [14.292, 0.0, 6.194], [9.522, 12.679, 2.835], [14.638, 2.5, 9.222], [4.222, 8.123, 7.513], [13.969, 4.09, 2.925], [11.72, 10.015, 5.396], [1.923, 2.75, 5.801], [5.149, 5.91, 10.859], [4.373, 14.029, 9.451], [11.051, 8.889, 7.923], [3.335, 10.508, 4.361], [8.538, 14.782, 10.426], [6.212, 4.579, 13.824], [11.773, 6.87, 3.35], [7.775, 14.198, 0.261], [3.016, 10.291, 10.259], [0.263, 6.052, 6.804], [13.137, 0.67, 14.527], [5.935, 2.205, 9.894], [11.482, 4.943, 8.814], [6.972, 8.793, 9.514], [12.839, 11.103, 13.138], [5.182, 9.722, 1.377], [1.259, 3.102, 1.696], [9.197, 1.664, 0.529], [7.553, 10.786, 5.982], [5.494, 13.637, 3.387], [9.18, 5.317, 6.021], [6.133, 6.944, 5.881], [1.713, 14.399, 0.749], [6.311, 11.117, 14.225]]}}, "notes_on_the_results": {"why_null": "Values of youngs_modulus_gpa, bulk_modulus_gpa and shear_modulus_gpa that aren't known to be sound are left out."}, "run_times": ["melt and quench on a learned NEP in LAMMPS, and an anneal on PET-MAD-S 1.6, of which only 4 hot melts are used here, 6 runs (98 to 102 atoms): 725 to 747 s each on 4 vCPUs (Intel Xeon).", "r²SCAN+rVV10 dynamics in the DFT code, for one of a quench's four stages, 16 runs (98 to 102 atoms): 152 to 205 s each on one H100.", "r²SCAN+rVV10 relaxation, 4 runs (98 to 102 atoms): 85 to 304 s each on 8 vCPUs (AMD EPYC, Intel Xeon).", "r²SCAN optical spectrum and HSE06 levels in the DFT code, 4 runs (98 to 102 atoms): 131 to 187 s each on 16 vCPUs (AMD EPYC).", "r²SCAN+rVV10 elastic constants in the DFT code, with the ions' moves proposed by the learned potential PET-MAD-S 1.6, 4 runs (98 to 102 atoms): 182 to 337 s each on 16 vCPUs (AMD EPYC, Intel Xeon).", "r²SCAN response to a field in the DFT code, 3 runs (98 to 102 atoms): 24 to 36 s each on one H100.", "r²SCAN+rVV10 force constants in the DFT code, along moves proposed by the learned potential PET-MAD-S 1.6, 3 runs (98 to 102 atoms): 164 to 203 s each on 16 vCPUs (AMD EPYC, Intel Xeon)."]}